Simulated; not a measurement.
{"formula": "Y2ScCu4Ge4", "space_group": "Immm", "property": "relaxed structure and formation energy", "method": {"name": "r²SCAN", "program": "dft", "known_error": "On alloys and other crystals with few anions or none in our tests, it missed measured formation enthalpies by 0.05 eV per atom and volumes by 1.5% on average. Its competing phases and elements may have used any of our builds. Put on one zero, their energies agreed within 0.13 meV per atom in nine of ten, but about one magnetic run in fifty ended in another state."}, "notes": ["A learned potential took the relaxation's first steps, and DFT finished it. No distortion of lower symmetry was looked for, except any that an order of spins or orbitals brings, so the crystal may be unstable against one.", "The hull is built from a list of measured and predicted phases of these elements, in the same method. Most of those were relaxed by a learned potential and then loosely by DFT, which in a few left the potential's cell as it was.", "In our tests the cohesive energies of 22 transition metals missed by 0.4 eV per atom on average, and a compound carries its elements' errors in proportion.", "The states at the Fermi level are averaged over about 0.1 eV.", "A label such as Ge1 counts that element's sites, in the structure's order.", "The formation energy is relative to hcp Y (ferromagnetic in r²SCAN, unlike the real metal; the moments lower that metal by about 40 meV per Y atom), hcp Sc (ferromagnetic in r²SCAN, unlike the real metal; the moments lower that metal by about 40 meV per Sc atom), fcc Cu and diamond Ge.", "Our list of phases has no other structure of this formula, so none was compared."], "values": {"formation_energy_eV_per_atom": -0.65, "energy_above_hull_meV_per_atom": 17, "cohesive_energy_eV_per_atom": 4.59, "band_gap_eV": 0.0, "states_at_fermi_level_per_eV_per_atom": 0.19, "unenhanced_sommerfeld_coefficient_mJ_per_K2_per_mol_of_atoms": 0.45, "density_g_per_cm3": 6.84, "volume_Å3_per_atom": 16.93, "magnetic_order": "none", "dimensions_of_bonding": 3, "is_polar": false, "nearest_neighbours_Å": {"Cu–Ge": 2.44, "Sc–Ge": 2.86, "Y–Cu": 2.95}, "neighbours": {"Y": "6 Cu (4 at 2.95 and 2 at 3.02 Å), 6 Ge (2 at 3.00 and 4 at 3.04 Å) and 1 Y at 3.57 Å [2 more Ge at 3.45 Å]", "Sc": "6 Ge (4 at 2.86 and 2 at 2.93 Å)", "Cu": "4 Ge (1 at 2.44, 2 at 2.49 and 1 at 2.58 Å), 1 Cu at 2.47 Å and 3 Y (2 at 2.95 and 1 at 3.02 Å)", "Ge1": "2 Cu at 2.44 Å, 1 Ge at 2.59 Å, 2 Sc at 2.86 Å and 4 Y at 3.04 Å", "Ge2": "6 Cu (4 at 2.49 and 2 at 2.58 Å), 1 Sc at 2.93 Å and 2 Y at 3.00 Å [2 more Y at 3.45 Å]"}, "shortest_distances_of_other_pairs_Å": {"Sc–Cu": 3.36, "Y–Sc": 3.71}, "lowest_mixture_of_other_formulas": [{"formula": "Y3Cu4Ge4", "space_group": "Immm", "share_of_atoms": 0.5, "formation_energy_eV_per_atom": -0.689, "structure_is_from": "the Materials Project"}, {"formula": "YSc2Cu4Ge4", "space_group": "Immm", "share_of_atoms": 0.5, "formation_energy_eV_per_atom": -0.646, "structure_is_from": "OQMD"}], "energy_above_that_mixture_meV_per_atom": 17}, "structure": {"cell": {"a": 4.165, "b": 6.503, "c": 13.751}, "sites": [["Y", "4i", 0, 0, 0.37], ["Sc", "2b", 0, 0.5, 0.5], ["Cu", "8l", 0, 0.1898, 0.1695], ["Ge", "4g", 0, 0.3006, 0], ["Ge", "4j", 0.5, 0, 0.2134]], "relaxed_in": "r²SCAN", "before_relaxation": {"source": "a calculated one from the Open Quantum Materials Database", "space_group": "Immm", "cell": {"a": 4.182, "b": 6.565, "c": 13.812}, "sites": [["Y", "4i", 0, 0, 0.3712], ["Sc", "2b", 0, 0.5, 0.5], ["Cu", "8l", 0, 0.191, 0.1704], ["Ge", "4g", 0, 0.2989, 0], ["Ge", "4j", 0.5, 0, 0.2132]]}}, "notes_on_the_results": {"notes": ["No lower state came from starting with parallel or opposed spins."]}, "run_times": {"relaxation_and_ground_state": ["The learned potential PET-MAD, first guess at the structure, which DFT may not use (11 atoms): 11 s on 4 vCPUs (AMD EPYC).", "r²SCAN single point, 9 runs (11 atoms): from 9 s (200 k-points, light settings) to 20 s (200 k-points, spin-polarised, light settings) on 4 vCPUs (AMD EPYC), summing to 2.3 min.", "r²SCAN single point, 4 runs (22 atoms, spin-polarised, light settings): from 15 s (100 k-points) to 25 s (120 k-points) on 16 vCPUs (AMD EPYC), summing to 76 s.", "r²SCAN relaxation, 2 runs (11 atoms): 10 s (192 k-points, 5 steps) and 16 s (480 k-points, 4 steps) on 16 vCPUs (AMD EPYC).", "r²SCAN single point with band energies (11 atoms, 240 k-points, bands at 193 k-points): 15 s on 16 vCPUs (AMD EPYC).", "Together these used 41 vCPU-minutes."]}}